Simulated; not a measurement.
{"formula": "Hf4CoNiAs2", "space_group": "Pm", "property": "relaxed structure and formation energy", "method": {"name": "r²SCAN", "program": "dft", "known_error": "On magnetic metals in our tests, it missed measured formation enthalpies by 0.08 eV per atom and volumes by 2% on average. Its competing phases and elements may have used any of our builds. Put on one zero, their energies agreed within 0.13 meV per atom in nine of ten, but about one magnetic run in fifty ended in another state."}, "notes": ["A learned potential took the relaxation's first steps, and DFT finished it. No distortion of lower symmetry was looked for, except any that an order of spins or orbitals brings, so the crystal may be unstable against one.", "The values with spin–orbit coupling rest on a further run, with no atom moved and the spins started along c. All the others leave it out.", "The hull is built from a list of measured and predicted phases of these elements, in the same method. Most of those were relaxed by a learned potential and then loosely by DFT, which in a few left the potential's cell as it was.", "In our tests the cohesive energies of 22 transition metals missed by 0.4 eV per atom on average, and a compound carries its elements' errors in proportion.", "The states at the Fermi level are averaged over about 0.1 eV.", "A label such as Hf1 counts that element's sites, in the structure's order.", "Our list of phases has no other structure of this formula, so none was compared.", "r²SCAN puts the magnetic metals Cr, Fe and Co too low in energy beside many of their compounds, so one that has been made can seem unstable, most of all where that element is among its competing phases. In our tests, the formation energies of CoSb, Co₂P, Zr₂Co, HfCo₂, FeGe, FeSi and Cr₃Si lay about 0.1 to 0.2 eV per atom above measured ones, but those of Pt's alloys with Cr or Fe (CrPt₃, FePt, FePt₃ and Fe₃Pt) lay about as far below.", "r²SCAN can give a metal moments that are too large, or that the real one lacks, and can choose the wrong order."], "values": {"formation_energy_eV_per_atom": -0.813, "energy_above_hull_meV_per_atom": 8, "cohesive_energy_eV_per_atom": 5.88, "band_gap_eV": 0.0, "states_at_fermi_level_per_eV_per_atom": 0.45, "unenhanced_sommerfeld_coefficient_mJ_per_K2_per_mol_of_atoms": 1.06, "density_g_per_cm3": 11.93, "volume_Å3_per_atom": 17.08, "magnetic_order": "antiferromagnetic", "kind_of_order_is_decided_in_this_method": true, "net_moment_μB_per_formula_unit": 0.0, "formation_energy_with_spin_orbit_eV_per_atom": -0.815, "band_gap_with_spin_orbit_eV": 0.0, "states_at_fermi_level_with_spin_orbit_per_eV_per_atom": 0.45, "dimensions_of_bonding": 3, "is_polar": true, "nearest_neighbours_Å": {"Ni–As": 2.4, "Co–As": 2.44, "Hf–Co": 2.61, "Hf–Ni": 2.66}, "neighbours": {"Hf1": "2 Co at 2.61 and 3.01 Å, 2 Ni at 2.66 Å, 3 As (2 at 2.79 and 1 at 2.91 Å) and 9 Hf at 3.23 to 3.67 Å", "Hf2": "2 Ni at 2.67 Å, 4 As (1 at 2.74, 2 at 2.76 and 1 at 2.83 Å), 1 Co at 2.99 Å and 9 Hf at 3.30 to 3.67 Å", "Hf3": "2 Co at 2.65 Å, 4 As (1 at 2.73, 2 at 2.78 and 1 at 2.82 Å), 1 Ni at 2.96 Å and 9 Hf at 3.30 to 3.65 Å", "Hf4": "2 Co at 2.61 Å, 2 Ni at 2.69 and 2.98 Å, 3 As (2 at 2.80 and 1 at 2.86 Å) and 9 Hf at 3.23 to 3.65 Å", "Co": "2 As at 2.44 Å and 7 Hf (5 at 2.61 to 2.65 and 2 at 2.99 to 3.01 Å)", "Ni": "2 As at 2.40 Å (99° apart) and 7 Hf at 2.66 to 2.98 Å", "As1": "2 Ni at 2.40 Å (99° apart) and 7 Hf at 2.74 to 2.91 Å", "As2": "2 Co at 2.44 Å (97° apart) and 7 Hf at 2.73 to 2.86 Å"}, "shortest_distances_of_other_pairs_Å": {"Co–Co": 3.65, "Ni–Ni": 3.65}, "lowest_mixture_of_other_formulas": [{"formula": "Hf2NiAs", "space_group": "P2_1/m", "share_of_atoms": 0.5, "formation_energy_eV_per_atom": -0.86, "structure_is_by_analogy": true}, {"formula": "HfAs", "space_group": "P6_3/mmc", "share_of_atoms": 0.25, "formation_energy_eV_per_atom": -1.151, "structure_is_from": "the Materials Project"}, {"formula": "HfCo", "space_group": "Pm-3m", "share_of_atoms": 0.25, "formation_energy_eV_per_atom": -0.412, "structure_is_from": "the Materials Project"}], "energy_above_that_mixture_meV_per_atom": 8}, "structure": {"cell": {"a": 5.266, "b": 3.645, "c": 7.527, "beta": 108.98}, "sites": [["Hf", "1a", 0, 0, 0], ["Hf", "1a", 0.4649, 0, 0.4844], ["Hf", "1b", 0.0705, 0.5, 0.6508], ["Hf", "1b", 0.5344, 0.5, 0.1249], ["Co", "1a", 0.3949, 0, 0.8626], ["Ni", "1b", 0.1324, 0.5, 0.2731], ["As", "1a", 0.8976, 0, 0.3576], ["As", "1b", 0.6362, 0.5, 0.774]], "relaxed_in": "r²SCAN", "before_relaxation": {"source": "a calculated one from the Open Quantum Materials Database", "space_group": "Pm", "cell": {"a": 5.291, "b": 3.671, "c": 7.527, "beta": 109.46}, "sites": [["Hf", "1a", 0, 0, 0], ["Hf", "1a", 0.4685, 0, 0.4875], ["Hf", "1b", 0.0686, 0.5, 0.6545], ["Hf", "1b", 0.5332, 0.5, 0.1273], ["Co", "1a", 0.3976, 0, 0.8673], ["Ni", "1b", 0.1327, 0.5, 0.2734], ["As", "1a", 0.8996, 0, 0.36], ["As", "1b", 0.6344, 0.5, 0.7765]]}}, "notes_on_the_results": {"notes": ["Through their 3 As, Hf1 and Hf4 each share edges with 3 Hf, and corners with 12 Hf (Hf–As–Hf 74 to 155°). Through their 4 As, Hf2 and Hf3 each share edges with 5 Hf, and corners with 14 Hf (Hf–As–Hf 74 to 155°). That count leaves out Co and Ni.", "The formation energy is relative to hcp Hf, ferromagnetic fcc Co (lower in r²SCAN than its usual form), ferromagnetic fcc Ni and black As (not its usual form)."]}, "run_times": {"relaxation_and_ground_state": ["The learned potential PET-OMat, first guess at the structure, which DFT may not use (8 atoms): 7 s on 4 vCPUs (AMD EPYC).", "r²SCAN single point, 10 runs (8 atoms): from 25 s (240 k-points, light settings) to 62 s (240 k-points, spin-polarised, light settings) on 4 vCPUs (AMD EPYC), summing to 5.5 min.", "r²SCAN single point, 11 runs: from 21 s (8 atoms, 630 k-points) to 2.5 min (16 atoms, 384 k-points, spin-polarised) on 16 vCPUs (AMD EPYC), summing to 9.6 min.", "r²SCAN relaxation, 3 runs: from 23 s (8 atoms, 270 k-points, 5 steps) to 1.9 min (16 atoms, 144 k-points, spin-polarised, 5 steps) on 16 vCPUs (AMD EPYC), summing to 2.8 min.", "r²SCAN single point with band energies (16 atoms, 384 k-points, bands at 242 k-points, spin-polarised): 3.9 min on 16 vCPUs (AMD EPYC).", "r²SCAN single point with density of states (16 atoms, 75 k-points, 600-point k-mesh for the density of states, spin-polarised): 83 s on 16 vCPUs (AMD EPYC).", "r²SCAN+SOC single point with density of states (16 atoms, 75 k-points, 600-point k-mesh for the density of states): 3.5 min on 16 vCPUs (AMD EPYC).", "Together these used 6.0 vCPU-hours."]}}